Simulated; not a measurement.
{"formula": "AgMnTeO6", "space_group": "P-31c", "property": "Bader charges", "method": {"name": "r²SCAN, with Bader's analysis of the density", "program": "our DFT code", "known_error": "In our tests on over 100 crystals, our DFT code's and VASP's mean charges of an element differed by 0.01 e in the median, and by about 0.3 e at most, in perchlorates, where our DFT code's match a calculation with all the electrons."}, "notes": ["A Bader charge is not an oxidation state: in a salt it's usually smaller, and in an alloy it also counts how the atoms share the space.", "Our own script averages the atoms' charges, and gives any maximum of the density on a bond between two like atoms of a non-metal or metalloid to those atoms.", "Electrons between the atoms, as in an electride, count as an atom's unless the density has a maximum there.", "The values leave out spin–orbit coupling.", "The remaining notes are on the crystal's structure and ground state.", "Without a U, r²SCAN can turn an insulating oxide or halide with moments into a metal.", "r²SCAN can give a metal moments that are too large, or that the real one lacks, and can choose the wrong order."], "structure": {"cell": {"a": 5.056, "c": 9.537}, "sites": [["Ag", "2b", 0, 0, 0], ["Mn", "2c", "1/3", "2/3", 0.25], ["Te", "2d", "2/3", "1/3", 0.25], ["O", "12i", 0.0061, 0.3739, 0.14]], "relaxed_in": "r²SCAN", "starting_structure": "a calculated one from the Alexandria database"}, "values": {"mean_charges_e": {"Ag": 1.14, "Mn": 1.99, "Te": 3.39, "O": -1.09}, "mean_basin_volumes_Å3": {"Ag": 15.2, "Mn": 6.6, "Te": 8.7, "O": 12.5}}, "ground_state": {"method": "r²SCAN", "program": "our DFT code", "energy_above_hull_meV_per_atom": 6, "magnetic_order": "ferrimagnetic"}, "run_times": {"this_property": ["Our DFT code, r²SCAN single point with Bader charges (18 atoms, 600 k-points, spin-polarised): 42 s on 16 vCPUs (AMD EPYC)."]}}